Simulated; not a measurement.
{"formula": "Ba2RhAs", "space_group": "P2_1/m", "property": "band gap", "method": {"name": "HSE06, without phonons or spin–orbit coupling, but for the values that name the coupling", "program": "dft", "known_error": "In our tests on 13 compounds of Ru, Rh or Os without moments, to which it gave under 2.3 eV, HSE06's gap was always wider than the measured one, by 0.35 eV on average."}, "notes": ["HSE06's band edges were sought on its k-mesh, at points where the ground state's bands lie at or near their edges, and where its own levels pointed to a narrower gap. So a place that symmetry doesn't fix is usually taken from those bands, and is only rough.", "The change that spin–orbit coupling makes to the gap is from HSE06 made self-consistent with it.", "Coordinates of k are in the reciprocal axes of the conventional cell."], "caution": "Some of these results are doubtful; see the notes after them.", "values": {"band_gap_eV": 0.1, "gap_type": "indirect", "valence_top_at": "Γ", "conduction_bottom_at": "zone-boundary point k = (0, 0, 0.5)", "least_direct_gap_eV": 0.27, "least_direct_gap_at": "near k = (0, 0, 0.2)", "band_gap_with_spin_orbit_eV": 0.11, "least_direct_gap_with_spin_orbit_eV": 0.28}, "structure": {"cell": {"a": 5.721, "b": 4.73, "c": 8.871, "beta": 99.8}, "sites": [["Ba", "2e", 0.2209, 0.25, 0.4427], ["Ba", "2e", 0.7265, 0.25, 0.9107], ["Rh", "2e", 0.1788, 0.25, 0.7719], ["As", "2e", 0.6885, 0.25, 0.2656]], "relaxed_in": "r²SCAN+rVV10", "starting_structure": "a calculated one from the Alexandria database"}, "ground_state": {"method": "r²SCAN+rVV10", "program": "dft", "energy_above_hull_meV_per_atom": 67, "band_gap_eV": 0.0, "magnetic_order": "none"}, "notes_on_the_results": {"notes": ["In so narrow a gap the coupling may have inverted the bands, which this calculation doesn't check.", "The remaining notes are on the crystal's structure and ground state.", "The ground state's bands, in r²SCAN+rVV10, touch or overlap only slightly, and that functional can close a real gap."]}, "run_times": {"this_property": ["HSE06 single point with band energies, 15 runs (8 atoms): from 14 s (24 k-points, bands at 10 k-points) to 68 s (80 k-points, bands at 10 k-points) on 16 vCPUs (Intel Xeon), summing to 9.3 min.", "r²SCAN+SOC single point with band energies (8 atoms, 120 k-points, with a search for the band edges over many further k-points): 26 s on 16 vCPUs (Intel Xeon).", "HSE06+SOC single point with band energies, 3 runs (8 atoms, 48 k-points): from 2.7 min (bands at 3 k-points) to 7.0 min (bands at 10 k-points) on 16 vCPUs (Intel Xeon), summing to 16 min.", "r²SCAN single point (8 atoms, 36 k-points): 10 s on 4 vCPUs (Intel Xeon).", "r²SCAN single point (8 atoms, 392 k-points): 14 s on 16 vCPUs (Intel Xeon).", "r²SCAN single point with band energies (8 atoms, 196 k-points, bands at 294 k-points): 16 s on 16 vCPUs (Intel Xeon).", "r²SCAN single point with band energies, 2 runs (8 atoms, 196 k-points): 26 s (bands at 10 k-points) and 28 s (bands at 25 k-points) on 4 vCPUs (Intel Xeon).", "Together these used 7.2 vCPU-hours."]}}